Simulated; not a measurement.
{"formula": "SrPt3Ga6", "space_group": "P2_1/m", "property": "Bader charges", "method": {"name": "r²SCAN, with Bader's analysis of the density", "program": "our DFT code", "known_error": "In our tests on over 100 crystals, our DFT code's and VASP's mean charges of an element differed by 0.01 e in the median, and by about 0.3 e at most, in perchlorates, where our DFT code's match a calculation with all the electrons."}, "notes": ["Sites are numbered by element in the order of the structure's list, and are given only where an element's atoms differ by 0.05 e or more.", "A Bader charge is not an oxidation state: in a salt it's usually smaller, and in an alloy it also counts how the atoms share the space.", "Our own script averages the atoms' charges, and gives any maximum of the density on a bond between two like atoms of a non-metal or metalloid to those atoms.", "Electrons between the atoms, as in an electride, count as an atom's unless the density has a maximum there.", "The values leave out spin–orbit coupling."], "structure": {"cell": {"a": 9.484, "b": 4.201, "c": 9.685, "beta": 97.47}, "sites": [["Sr", "2e", 0.215, 0.25, 0.08], ["Pt", "2e", 0.3486, 0.25, 0.4806], ["Pt", "2e", 0.6437, 0.25, 0.1376], ["Pt", "2e", 0.982, 0.25, 0.6995], ["Ga", "2e", 0.0817, 0.25, 0.4551], ["Ga", "2e", 0.258, 0.25, 0.7187], ["Ga", "2e", 0.5202, 0.25, 0.8901], ["Ga", "2e", 0.5695, 0.25, 0.371], ["Ga", "2e", 0.706, 0.25, 0.6656], ["Ga", "2e", 0.9105, 0.25, 0.1849]], "relaxed_in": "r²SCAN", "starting_structure": "a calculated one from the Alexandria database"}, "values": {"mean_charges_e": {"Sr": 1.4, "Pt": -1.38, "Ga": 0.46}, "charges_of_unlike_sites_e": {"Pt1": -1.27, "Pt2": -1.5, "Pt3": -1.38, "Ga1": 0.68, "Ga2": 0.6, "Ga3": 0.27, "Ga4": 0.66, "Ga5": 0.32, "Ga6": 0.21}, "mean_basin_volumes_Å3": {"Sr": 19.5, "Pt": 25.0, "Ga": 16.1}}, "ground_state": {"method": "r²SCAN", "program": "our DFT code", "energy_above_hull_meV_per_atom": 48, "magnetic_order": "none"}, "run_times": {"this_property": ["Our DFT code, r²SCAN single point with Bader charges (20 atoms, 224 k-points): 71 s on 16 vCPUs (Intel Xeon)."]}}